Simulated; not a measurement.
{"formula": "Ni5Rh4Zn", "space_group": "C2/m", "property": "magnetocrystalline anisotropy and orbital moments", "method": {"name": "r²SCAN with spin–orbit coupling, in the projected form, by second variation, summed by tetrahedra, without the spins' canting", "program": "dft", "known_error": "On 20 ferromagnetic metals in our tests, given their measured structures and orders, it had the measured easy direction for 16 and the anisotropy constant within a factor of two for 10, but another order can reverse its sign. r²SCAN has no unique form for spins that can tilt. On 60 random magnets with small cells, in the DFT code but with smearing, older PAW data and coarser k-meshes, the spin–orbit part in its multicollinear form, which we trust less, differed from the projected form's by a median of 21%, and had the other sign for 6."}, "notes": ["The anisotropy field is 2K/M, the magnetic hardness is √(K/μ₀M²), and the bound on the energy product is for a coercivity as large as that field.", "The anisotropy is for 0 K, and includes the dipolar energy. We haven't tested the orbital moments against measurements.", "An element's sites are numbered as they come in the structure.", "The remaining notes are on the crystal's structure and ground state.", "r²SCAN can give a metal moments that are too large, or that the real one lacks, and can choose the wrong order."], "caution": "The crystal's structure or ground state is in some doubt; see the notes after the results.", "values": {"anisotropy_constant_MJ_per_m3": 1.8, "anisotropy_energy_meV_per_magnetic_atom": 0.15, "easy_axis": "[0.38 0 1]", "hard_axis": "[−0.41 0 1]", "direction_is_clear_of_the_k_point_error": true, "anisotropy_field_T": 6.8, "magnetic_hardness_parameter": 2.26, "bound_on_the_energy_product_kJ_per_m3": 89, "spin_magnetisation_T": 0.67, "orbital_moments_μB": {"spins along [0.38 0 1]": {"Ni1": 0.052, "Ni2": 0.068, "Ni3": 0.064, "Rh1": 0.058, "Rh2": 0.06}, "spins along b": {"Ni1": 0.066, "Ni2": 0.061, "Ni3": 0.047, "Rh1": 0.064, "Rh2": 0.058}}}, "structure": {"cell": {"a": 13.197, "b": 3.677, "c": 5.193, "beta": 102.77}, "sites": [["Ni", "2a", 0, 0, 0], ["Ni", "4i", 0.1975, 0, 0.0965], ["Ni", "4i", 0.3995, 0, 0.7067], ["Rh", "4i", 0.2012, 0, 0.6019], ["Rh", "4i", 0.4017, 0, 0.1906], ["Zn", "2c", 0, 0, 0.5]], "relaxed_in": "r²SCAN", "starting_structure": "a calculated one from the Alexandria database"}, "ground_state": {"method": "r²SCAN", "program": "dft", "energy_above_hull_meV_per_atom": 64, "magnetic_order": "ferromagnetic"}, "notes_on_the_results": {"notes": ["Spin–orbit coupling is added to the collinear state by second variation. In r²SCAN the spin moments within atomic spheres are Ni1 0.85, Ni2 0.96, Ni3 0.88, Rh1 0.79, Rh2 0.70, Zn −0.03 μB. The magnetic atoms are taken to be those of Ni1, Ni2, Ni3, Rh1 and Rh2.", "The easiest direction is [0.38 0 1]. Spins along b cost 0.154 meV per magnetic atom more, and along [−0.41 0 1], the hardest, 0.198. The barrier between the first two is K = 1.80 MJ/m³, to within about 0.06 from the k-points and how they are summed.", "In meV per magnetic atom, the energy along b less that along [0.38 0 1] is made of +0.143 from spin–orbit coupling in second variation with smearing, +0.011 from removing the smearing and +0.000 from the dipolar fields between the atoms (without a sample's shape). Half the change in each element's spin–orbit energy is Ni −0.082, Rh +0.226, Zn +0.000. That splits what two elements cause together equally between them, and would add up to the first part if second order were exact.", "Orbital moments are means over a site's atoms, projected on orthogonalised (Löwdin) atomic orbitals, in second variation, and positive where parallel to the atom's spin.", "The dipolar part is summed over the spin density of the run without spin–orbit coupling. It leaves out each atom's field on itself, taking an atom to be all the points that lie nearest to it.", "In its projected form, r²SCAN sees the spin density only along the direction that is being tested, so a tilt of the spins away from that direction has no exchange field. Symmetry lets the spins cant when they lie along some of these directions. The projected form leaves out the energy of that canting, which can exceed the whole anisotropy, and reverse its sign.", "The finest k-mesh has 2,688 points. The directions' energies are summed on it by tetrahedra, which have no smearing but converge more slowly with the k-mesh. The density, the spin and orbital moments and the elements' shares have a Gaussian smearing of 0.1 eV. The PAW data and the cutoff, of 528 eV, are the defaults of the DFT code.", "The remaining notes are on the crystal's structure and ground state.", "The ground state leaves out spin–orbit coupling, which is strong on Rh, and can change or remove the moments, and with them the order and any gap."]}, "run_times": {"this_property": ["r²SCAN single point (10 atoms, 336 k-points, spin-polarised): 27 s on 8 vCPUs (Intel Xeon).", "NumPy and SciPy, dipolar sum over the spin density: 3 s on 8 vCPUs (Intel Xeon).", "r²SCAN single point with force-theorem magnetic anisotropy, continued from the converged state (10 atoms, 336 k-points, 2,688-point k-mesh for the non-self-consistent bands, spin-polarised): 4.2 min on 8 vCPUs (Intel Xeon).", "Together these used 38 vCPU-minutes."]}}